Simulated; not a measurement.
{"formula": "NiGa2S4", "space_group": "P-3m1", "property": "Bader charges", "method": {"name": "r²SCAN+rVV10, with Bader's analysis of the density", "program": "our DFT code", "known_error": "In our tests on over 100 crystals, our DFT code's and VASP's mean charges of an element differed by 0.01 e in the median, and by about 0.3 e at most, in perchlorates, where our DFT code's match a calculation with all the electrons."}, "notes": ["A Bader charge is not an oxidation state: in a salt it's usually smaller, and in an alloy it also counts how the atoms share the space.", "Our own script averages the atoms' charges, and gives any maximum of the density on a bond between two like atoms of a non-metal or metalloid to those atoms.", "The remaining notes are on the crystal's structure and ground state.", "Without a U, the gap in r²SCAN+rVV10 of a compound with moments on an open d shell can be several times too narrow.", "r²SCAN+rVV10 can choose the wrong magnetic order, or give one to a crystal that really has none."], "caution": "The crystal's structure or ground state is in some doubt; see the notes after the results.", "structure": {"cell": {"a": 3.612, "c": 12.022}, "sites": [["Ni", "1a", 0, 0, 0], ["Ga", "2d", "1/3", "2/3", 0.2818], ["S", "2d", "1/3", "2/3", 0.0991], ["S", "2d", "1/3", "2/3", 0.6327]], "relaxed_in": "r²SCAN+rVV10", "starting_structure": "a calculated one from the Materials Project"}, "values": {"mean_charges_e": {"Ni": 0.89, "Ga": 1.28, "S": -0.86}, "mean_basin_volumes_Å3": {"Ni": 10.4, "Ga": 12.5, "S": 25.1}}, "ground_state": {"method": "r²SCAN+rVV10", "program": "our DFT code", "energy_above_hull_meV_per_atom": 0, "magnetic_order": "antiferromagnetic"}, "notes_on_the_results": {"notes": ["The remaining notes are on the crystal's structure and ground state.", "Learned potentials relaxed some other structures of this formula and put them higher, and DFT didn't calculate them, so one may still be lower.", "In rougher runs, whose k-points may differ, another magnetic order has nearly the lowest one's energy, and a gap in r²SCAN+rVV10 that is about 0.4 eV wider.", "In its magnetic order, a distortion shifts atoms by up to 0.02 Å, which is averaged out in the structure that is given."]}, "run_times": {"this_property": ["Our DFT code, r²SCAN+rVV10 single point with Bader charges (28 atoms, 144 k-points, spin-polarised): 59 s on 16 vCPUs (AMD EPYC)."]}}